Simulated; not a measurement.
{"property": "capture of carriers at a defect's level", "host": "α-Al₂O₃", "formula": "Al2O3", "space_group": "R-3c", "defect": "C on a site of Al next to Si on a site of Al", "symbol": "C_Al–Si_Al", "level": "(-2/-3)", "method": "Every value is calculated by DFT, and not measured, in our plane-wave PAW DFT code. Each is under its method's name: the screened hybrid HSE06; DD-r²SCAN, which is r²SCAN with a share of 1/ε∞ = 0.322 of unscreened exact exchange; the middle-range hybrid HISS; or plain r²SCAN, whose gap is too narrow. The cell has 190 sites, on r²SCAN's lattice, with one mean-value k-point and smooth cutoffs centred on 510 eV (HSE06 and HISS) and 540 eV (DD-r²SCAN and r²SCAN). Each charge's start came from a search of many sites, shapes and spins in r²SCAN and HSE06, on an earlier build. HSE06 relaxed those starts. To find two states that a downhill path joins, one charge's structure is then given the other charge and relaxed. Each method relaxed both states at those spins, and followed each along the line through the minima, with closed shells kept unpolarised. Lower electronic states were searched for at both minima's structures, and not at the other points. The points take a looser SCF tolerance than the default, which moved a test's energy by under 0.2 meV. Where the carrier leaves its orbital on the defect, the difference of the two curves is extended as a straight line. Levels have Kumagai and Oba's correction (Phys. Rev. B 89, 195205), and count from that method's own band edges. The ions beyond the cell are added, as a second vibration that a point charge displaces, to the relaxation energies, Huang–Rhys factors, light, barriers and cross-sections. Cross-sections follow Alkauskas, Yan and Van de Walle (Phys. Rev. B 90, 075202), on each method's anharmonic curves. All take HSE06's electron–phonon coupling with the bands within 26 meV of the edge, uncorrected for the cell's charge, and a point charge's Sommerfeld factor at HSE06's harmonic mean mass. That analysis is by our own code. There is no spin–orbit coupling, dispersion term, vibrational entropy or narrowing of the gap by vibrations.", "lab_check": {"result": "This kind missed most of the marks that were set before it was compared with measurements. Only its levels passed. The figures are HSE06's, mostly for Si, Ge and GaN, and no gate oxide or silicon nitride was checked.", "levels": "Passed in HSE06 and DD-r²SCAN, and missed in the other two. 55 of 57 were found, and missed by 0.13 eV on average (10% of the gap), and by up to 0.67. DD-r²SCAN's missed by 0.13, HISS's by 0.18 and r²SCAN's by 0.28. Differences within a host missed by 0.14 eV, which is 90% of their mean size, though those over 0.2 eV had the right sign in 93% of pairs. The only three in oxides (Ga₂O₃ and ZnO) were all about 0.4 eV too shallow (34 to 71% of their depth). HSE06's gaps of GaN and AlN are 8% too narrow, and the other hybrids' 5 to 16% too wide. Oxides' gaps may be further off.", "relaxation_energies": "Missed. 20 were too large by 0.17 eV on average (53% of the measured mean), as an offset and not a factor, and the other hybrids' were larger still. In GaN about 0.07 eV of that comes from how the measured ones are defined. Changes within a host were good to 28%, and those over 0.1 eV had the right sign in 96% of pairs. Ten phonon energies were 37% too low, largely as they leave out the ions beyond the cell.", "light": "Missed. All 16 energies were too low, by 0.45 eV on average (17%; DD-r²SCAN's missed by 12% and HISS's by 11%) and by up to 1.3 in ZnO, though changes over 0.2 eV within a host all had the right sign. Ten widths in GaN were within 11% on average, but their order was unreliable.", "cross_sections": "Missed badly. 30 of 44 got a value. The 16 that release under three times their relaxation energy were off by a median factor of 10, and by up to 10⁵. The other 14 were off by a median factor of about 6,000, and by up to 10¹⁰ or more, nearly all too low, as were all 7 at attractive centres.", "barriers": "Missed. The cross-sections' own had a value for only 11, which missed by 0.02 eV on average, or as much as their size. Of the 16 classical barriers on the curves, 8 were under 0.1 eV, and the rest were 0.12 to 2.3 eV. So a high barrier or a small cross-section here doesn't show that the real capture is slow."}, "known_error": "A random sample, of 69 levels of 25 defects, was repeated in HSE06 in a cell about twice as large, at one k-point. In gaps over 2 eV the levels moved by 0.3% of the gap on average, the relaxation energies by 1.5% of their mean and the barriers by 5% of theirs. In narrower gaps those were 1.3%, 7% and 27%, the last mostly in a few cases. Cross-sections typically moved under twofold, but at worst by over 10⁵ (in Ge). By the later, fuller set of those repeats, about one in nine distances between the minima, and one in seven Huang–Rhys factors, moved by 10% or more. Searching 26 crossings in all coordinates changed their barriers by about 20% of their mean, and lowered 5 by over 0.1 eV. In a small cell, VASP's HSE06 repeated 172 sums of the two relaxation energies to 0.3% of their mean in the wider gaps, and to 0.5% in the narrower. In one more it ended in another electronic state, and was 55% higher. A barrier that rests on an extended curve is rough. Searching 61 defects again, with three times the random moves, found a lower state at 7 of their 183 stable charges (4%).", "definitions": "Q is the mass-weighted distance along the straight line from the higher charge's minimum (x = 0) to the lower's (x = 1). A charge's relaxation energy is its energy at the other's structure above its own minimum. Its phonon energy is from the cell's curvature along Q about that minimum, and its Huang–Rhys factor counts the phonons in its relaxation. A barrier on the curves is the least classical energy at which the two states meet, with the carrier at its band's edge. Tunnelling or a crossing off the line can make a real activation energy far lower, and a repulsive centre's field adds to it. Marcus's is (released − λ)²/4λ, for the mean relaxation energy λ, where the two are within twofold. A capture is inverted if it releases more than the final charge's relaxation energy. Light's energies are vertical ones, between the level and that band's edge. They're given where they lie in the gap and both charges keep the carrier on the defect, and don't show that it glows. A width is at half height, for a Gaussian. It takes one vibration along the line for all those in the cell, and so is narrower than they would give wherever soft and stiff ones both take part. A cross-section is for direct capture by many phonons alone, into one final structure, and is the coefficient over √(3kT/m), with the density-of-states mass. It leaves out capture through excited or hydrogen-like states, other vibrations, Auger capture and light, so a real one can be far larger. The carrier is taken to be in its band, though many oxides trap holes by themselves. A host's atom between the sites, with an empty site beside it, has sometimes just swung aside by about 1 Å, with its bonds whole. A small v is a vacancy.", "notes_with_values_in_HSE06_unless_they_name_another_method": ["Some of these results are doubtful; see the notes after them."], "band_gap_eV": {"HSE06": 8.11, "DD-r²SCAN": 10.15, "HISS": 9.45, "r²SCAN": 7.15}, "level_above_valence_band_eV": {"HSE06": 6.38, "DD-r²SCAN": 7.38, "HISS": 7.04, "r²SCAN": 5.49}, "distance_between_the_minima_u½Å": {"HSE06": 3.16, "DD-r²SCAN": 3.42, "HISS": 3.37, "r²SCAN": 3.1}, "longest_move_of_an_atom_Å": {"HSE06": 0.38, "DD-r²SCAN": 0.44, "HISS": 0.42, "r²SCAN": 0.37}, "part_of_each_relaxation_energy_from_ions_beyond_the_cell_eV": 0.39, "states": [{"charge": -2, "net_spin_μB": 0, "structure_in_HSE06": "One Al lies between the sites, with 6 O at 1.91 to 1.93 Å. One Si lies on a 6-fold site of Al, with 6 O at 1.75 to 1.88 Å. One C lies 0.30 Å from a 4-fold site of O, with 1 O at 1.27 Å and 2 Al at 1.89 to 1.94 Å. A 6-fold site of Al is empty, 1.89 Å from the Al, 2.44 Å from the Si and 5.41 Å from the C. A 6-fold site of Al is empty, 1.96 Å from the Al, 6.29 Å from the Si and 1.98 Å from the C. The two empty sites are 3.85 Å apart. Of the host's other atoms, these have drawn apart: Al–O from 1.97 to 2.67 Å and Al–O from 1.86 to 2.49 Å.", "relaxation_energy_eV": {"HSE06": 2.04, "DD-r²SCAN": 2.2, "HISS": 2.22, "r²SCAN": 1.93}, "phonon_energy_meV": {"HSE06": 40, "DD-r²SCAN": 41, "HISS": 41, "r²SCAN": 40}, "Huang_Rhys_factor": {"HSE06": 45.0, "DD-r²SCAN": 48.0, "HISS": 48.0, "r²SCAN": 42.0}}, {"charge": -3, "net_spin_μB": 1, "structure_in_HSE06": "One Al lies between the sites, with 6 O at 1.87 to 1.95 Å. One O lies between the sites, with 1 C at 1.39 Å, 2 Al at 1.82 to 1.91 Å and 2 O at 2.16 to 2.28 Å. One Si lies on a 6-fold site of Al, with 6 O at 1.75 to 1.89 Å. One C lies on a 4-fold site of O, with 1 O at 1.39 Å and 3 Al at 1.86 to 2.01 Å. A 6-fold site of Al is empty, 1.85 Å from the Al, 4.83 Å from the O and 2.43 Å from the Si. A 6-fold site of Al is empty, 2.00 Å from the Al, 2.10 Å from the O and 6.28 Å from the Si. The two empty sites are 3.85 Å apart.", "relaxation_energy_eV": {"HSE06": 1.86, "DD-r²SCAN": 1.95, "HISS": 1.94, "r²SCAN": 1.85}, "phonon_energy_meV": {"HSE06": 50, "DD-r²SCAN": 52, "HISS": 52, "r²SCAN": 51}, "Huang_Rhys_factor": {"HSE06": 33.0, "DD-r²SCAN": 34.0, "HISS": 34.0, "r²SCAN": 32.0}}], "electron_capture": {"reaction": "C_Al–Si_Al(-2) + e⁻ → C_Al–Si_Al(-3)", "centre": "repulsive", "energy_released_eV": {"HSE06": 1.73, "DD-r²SCAN": 2.77, "HISS": 2.41, "r²SCAN": 1.66}, "barrier_on_the_curves_eV": {"HSE06": 0.0, "HISS": 0.05, "r²SCAN": 0.01}, "Marcus's_barrier_eV": {"HSE06": 0.01, "DD-r²SCAN": 0.06, "HISS": 0.01, "r²SCAN": 0.01}, "emitted_light_eV": {"DD-r²SCAN": 0.82, "HISS": 0.46}, "its_width_at_0_K_eV": {"DD-r²SCAN": 0.63}, "absorbed_light_that_frees_the_carrier_eV": {"HSE06": 3.77, "DD-r²SCAN": 4.97, "HISS": 4.62, "r²SCAN": 3.59}, "doubts_on_the_cross_section": "The coupling along the line is very weak, as it is where symmetry forbids it, so other vibrations, or a band just past the edge, may carry the capture.", "direct_multiphonon_cross_section_at_300_K_cm²": {"HSE06": 1.5e-20, "DD-r²SCAN": 6.4e-22, "HISS": 6.1e-21, "r²SCAN": 1.3e-20}, "its_range_among_the_hybrids_in_decades": 1.4, "in_HSE06": {"coupling_eV_per_u½Å": 0.0026, "coupling_taken_at": "C_Al–Si_Al(-3)", "Sommerfeld_factor_at_300_K": 0.00023, "coefficient_at_300_K_cm³_per_s": 2.9e-13, "cross_section_cm²": {"150 K": 1.3e-21, "450 K": 4.4e-20}, "its_activation_energy_near_300_K_eV": 0.08}}, "hole_capture": {"reaction": "C_Al–Si_Al(-3) + h⁺ → C_Al–Si_Al(-2)", "centre": "attractive", "energy_released_eV": {"HSE06": 6.38, "DD-r²SCAN": 7.38, "HISS": 7.04, "r²SCAN": 5.49}, "barrier_on_the_curves_eV": {"HSE06": "over 2.5", "DD-r²SCAN": "over 2.5", "HISS": "over 2.5", "r²SCAN": "over 2.5"}, "Marcus's_barrier_eV": {"HSE06": "over 2.5", "DD-r²SCAN": "over 2.5", "HISS": "over 2.5", "r²SCAN": 1.72}, "emitted_light_eV": {"HSE06": 4.35, "DD-r²SCAN": 5.18, "HISS": 4.82, "r²SCAN": 3.56}, "its_width_at_0_K_eV": {"HSE06": 0.72, "DD-r²SCAN": 0.72, "HISS": 0.73, "r²SCAN": 0.7}, "absorbed_light_that_frees_the_carrier_eV": {"DD-r²SCAN": 9.33, "HISS": 8.98}, "doubts_on_the_cross_section": "In HSE06 the capture releases over three times its relaxation energy, where one vibration gives far too little, and other routes usually take over. An attractive centre often captures much faster through its hydrogen-like states.", "direct_multiphonon_cross_section_at_300_K_cm²": {"HSE06": "under 1e-24", "DD-r²SCAN": "under 1e-24", "HISS": "under 1e-24", "r²SCAN": "under 1e-24"}, "in_HSE06": {"coupling_eV_per_u½Å": 0.11, "coupling_taken_at": "C_Al–Si_Al(-2)", "Sommerfeld_factor_at_300_K": 46.0}}, "agreement_between_methods": {"the_level_lies": {"in the gap's upper half": "HSE06, DD-r²SCAN, HISS and r²SCAN"}, "the_lower_barrier_on_the_curves_is": {"the electron's": "HSE06, DD-r²SCAN, HISS and r²SCAN"}, "the_electron's_capture_is": {"not inverted": "HSE06 and r²SCAN", "inverted": "DD-r²SCAN and HISS"}, "the_hole's_capture_is": {"inverted": "HSE06, DD-r²SCAN, HISS and r²SCAN"}, "range_of_λ_among_the_hybrids_as_percent_of_its_mean": 6}, "atoms_in_HSE06": {"orbital_that_takes_the_carrier": "By Löwdin's projections at x = 0.5 and one k-point, which can make like atoms differ, it has 62% on C1 (mostly p) and 19% on O1 (mostly p), and 1% on the half of the atoms that is furthest from the defect.", "bonds_and_near_distances_that_change_most_Å_from_-2_to_-3": ["Al4–O1 2.592 → 1.912", "O11–Al4 2.115 → 2.493", "O13–Al4 1.959 → 2.287", "Al3–C1 2.327 → 2.005", "O1–C1 1.273 → 1.389", "Al3–O12 1.829 → 1.928"], "columns": "atom | place at x = 0, in Å from the defect's middle | move to x = 1, in Å | moments at x = 0 and 1, in μB | Bader charges likewise", "nearest_atoms": ["Al1 | 0.10 0.27 0.18 | 0.01 0.02 -0.04 | 0.00 0.00 | 2.58 2.58", "Si1 | 0.09 0.28 -4.14 | -0.02 -0.01 0.01 | 0.00 0.00 | 3.31 3.31", "C1 | -0.36 -1.09 3.51 | -0.20 -0.05 -0.03 | 0.00 0.50 | -0.29 -1.02", "O1 | -1.49 -0.85 2.97 | -0.15 0.06 -0.29 | 0.00 0.18 | -1.40 -1.43", "O2 | 0.82 1.54 -3.18 | 0.00 0.00 -0.01 | 0.00 0.00 | -1.70 -1.70", "O3 | 0.82 -1.00 -3.18 | 0.00 0.00 0.01 | 0.00 0.00 | -1.70 -1.70", "O4 | -1.38 0.27 -3.18 | -0.01 -0.01 0.02 | 0.00 0.00 | -1.70 -1.70", "O5 | -0.78 1.58 -5.16 | -0.01 0.00 0.01 | 0.00 0.00 | -1.70 -1.71", "O6 | 1.66 0.37 -5.15 | 0.00 -0.01 -0.01 | 0.00 0.00 | -1.70 -1.70", "O7 | -0.61 -1.14 -5.17 | 0.00 0.00 0.01 | 0.00 0.00 | -1.71 -1.71", "Al2 | 0.23 -2.59 2.52 | -0.03 0.01 0.06 | 0.00 0.04 | 2.54 2.53", "O8 | -0.83 -1.09 -0.77 | -0.01 0.00 0.07 | 0.00 0.00 | -1.73 -1.72", "O9 | -0.63 1.77 -0.78 | 0.01 0.04 -0.05 | 0.00 0.00 | -1.72 -1.72", "O10 | 1.75 0.16 -0.77 | 0.01 0.00 -0.01 | 0.00 0.00 | -1.72 -1.73", "Al3 | -2.52 -1.03 4.40 | 0.14 -0.01 -0.06 | 0.00 0.07 | 2.59 2.58", "Al4 | -2.28 -1.17 0.53 | 0.14 0.02 0.35 | 0.00 0.01 | 2.58 2.58", "O11 | -3.03 0.18 -0.93 | -0.02 0.07 -0.06 | 0.00 0.00 | -1.72 -1.71", "O12 | -3.84 -1.07 5.66 | 0.04 -0.02 -0.02 | 0.00 0.00 | -1.73 -1.73", "O13 | -3.02 -2.36 -0.84 | 0.00 0.00 -0.01 | 0.00 0.00 | -1.73 -1.72"]}, "curves_in_HSE06": {"columns": "x | Q in u½Å | the cell's energy in eV above its own minimum, of C_Al–Si_Al(-2) | of C_Al–Si_Al(-3). Brackets mark a point that the curve leaves out, as one charge's electrons are changing their state there or before it, and a dash one that wasn't obtained.", "points": ["-1.02 | -3.22 | 2.630 | –", "-0.78 | -2.46 | 1.426 | (4.163)", "-0.53 | -1.68 | 0.626 | (3.138)", "-0.28 | -0.90 | 0.167 | 2.257", "0.00 | 0.00 | 0.000 | 1.468", "0.25 | 0.79 | 0.112 | 0.922", "0.50 | 1.58 | 0.423 | 0.477", "0.75 | 2.37 | 0.918 | 0.144", "1.00 | 3.16 | 1.640 | 0.000", "1.26 | 3.99 | 2.800 | 0.256", "1.38 | 4.38 | 3.602 | 0.640", "1.53 | 4.84 | 4.901 | 1.460", "1.66 | 5.25 | 6.520 | 2.673"]}, "host_crystal": {"primitive_cell_Å": ["-4.7596 0.0000 0.0000", "2.3798 -4.1219 0.0000", "-2.3798 1.3740 4.3321"], "supercell_matrix": [[-2, -3, -1], [0, 2, -1], [3, 0, -1]], "nearest_image_Å": 12.7, "means_over_directions_in_r²SCAN": {"optical_permittivity": 3.1, "static_permittivity": 10.1, "mean_longitudinal_optical_phonon_meV": 108}, "masses_of_one_band_and_valley_in_HSE06": {"electron": {"density_of_states": 0.38, "harmonic_mean": 0.38}, "hole": {"density_of_states": 2.1, "harmonic_mean": 0.9}}}, "notes_on_the_results": {"notes_with_values_in_HSE06_unless_they_name_another_method": ["This C_Al–Si_Al(-3) lies 0.41 eV above the lowest that was found at that charge, and so is metastable. The level between the two charges' lowest states is at 5.97 eV from the valence band's edge.", "The search for starts, in HSE06 or r²SCAN, met a state well under its own lowest C_Al–Si_Al(-3), at this charge or another, in which the host had rearranged further or another defect had formed. That state wasn't taken as a start."]}, "run_times": ["HSE06 relaxation and search for lower electronic states in our DFT code, 4 runs (190 atoms): 21 to 31 s each on one H100.", "HSE06 in our DFT code: both charges' relaxations, the points of both curves, and the searches for lower electronic states (190 atoms): 153 s on one H100.", "HSE06 relaxation of the perfect supercell, and band edges in the primitive cell, in our DFT code (190 atoms): 22 s on one H200.", "HSE06 electron–phonon couplings with the band edges in our DFT code (190 atoms): 107 s on one H100.", "DD-r²SCAN in our DFT code: both charges' relaxations, the points of both curves, and the searches for lower electronic states (190 atoms): 264 s on one H100.", "DD-r²SCAN relaxation of the perfect supercell, and band edges in the primitive cell, in our DFT code (190 atoms): 14 s on one H200.", "HISS in our DFT code: both charges' relaxations, the points of both curves, and the searches for lower electronic states (190 atoms): 385 s on one H100.", "HISS relaxation of the perfect supercell, and band edges in the primitive cell, in our DFT code (190 atoms): 28 s on one H200.", "r²SCAN in our DFT code: both charges' relaxations, the points of both curves, and the searches for lower electronic states (190 atoms): 741 s on 32 vCPUs (Intel Xeon 6975P-C).", "r²SCAN relaxation of the perfect supercell, and band edges in the primitive cell, in our DFT code (190 atoms): 12 s on 32 vCPUs (AMD EPYC)."]}